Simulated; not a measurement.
{"formula": "Sr2Cu6Sb5", "space_group": "I4/mmm", "property": "Mössbauer parameters", "of": {"nucleus": "121Sb"}, "method": {"name": "r²SCAN", "program": "dft", "known_error": "In our tests its isomer shifts missed 16 measured ones by 0.5 mm/s on average, and its quadrupole couplings missed 83 measured ones of various elements, three of them Sb's, by 10% in the median."}, "notes": ["The parameters are for atoms at rest. Velocities are for the γ ray of 37.13 keV. The coupling is eQVzz, for the ground level's tabulated quadrupole moment Q of −543 mb (Stone, IAEA, INDC(NDS)-0833, 2021). A site's number counts its element's sites in the structure's order.", "The isomer shift is against InSb, from the density at the nucleus by a straight line that is fitted to the measured shifts of 16 sites. In our tests that line put InSb itself at +0.47 mm/s, and not at zero. How well it ranks similar crystals hasn't been tested.", "Spin–orbit coupling is left out, which can move the gradients at and beside Sb. In our tests it moved some heavy elements' by next to nothing, and Bi's in Bi₂Se₃ by over half."], "caution": "Some of these results are doubtful; see the notes after them.", "structure": {"cell": {"a": 4.529, "c": 27.531}, "sites": [["Sr", "4e", 0, 0, 0.1455], ["Cu", "4d", 0, 0.5, 0.25], ["Cu", "8g", 0, 0.5, 0.0492], ["Sb", "2a", 0, 0, 0], ["Sb", "4e", 0, 0, 0.2982], ["Sb", "4e", 0, 0, 0.4036]], "relaxed_in": "r²SCAN", "starting_structure": "a guess, made by putting other elements into another crystal's structure, and relaxing or resizing it with learned potentials"}, "values": {"sites": {"Sb1": {"isomer_shift_mm_per_s": 1.82, "quadrupole_coupling_mm_per_s": 0.75, "Vzz_1e21_V_per_m2": -1.71, "asymmetry": 0, "Vzz_axis": "along c"}, "Sb2": {"isomer_shift_mm_per_s": 0.87, "quadrupole_coupling_mm_per_s": -12.22, "Vzz_1e21_V_per_m2": 27.9, "asymmetry": 0, "Vzz_axis": "along c (towards a neighbouring Sb)"}, "Sb3": {"isomer_shift_mm_per_s": 0.96, "quadrupole_coupling_mm_per_s": -13.19, "Vzz_1e21_V_per_m2": 30.1, "asymmetry": 0, "Vzz_axis": "along c (towards a neighbouring Sb)"}}, "mean_isomer_shift_mm_per_s": 1.1}, "ground_state": {"method": "r²SCAN", "program": "dft", "energy_above_hull_meV_per_atom": 62, "magnetic_order": "none"}, "notes_on_the_results": {"notes": ["At Sb1, a coarser mesh of k-points changes the quadrupole coupling by 0.16 mm/s.", "By Löwdin's projections, Sb1's valence shell holds 1.66 s and 4.17 p electrons, of which the p orbital along the axis of Vzz holds 1.38 electrons, and the two across it 1.40 each on average; Sb2's valence shell holds 1.60 s and 3.87 p electrons, of which the p orbital along the axis of Vzz holds 1.05 electrons, and the two across it 1.41 each on average; Sb3's valence shell holds 1.58 s and 3.84 p electrons, of which the p orbital along the axis of Vzz holds 1.04 electrons, and the two across it 1.40 each on average. These counts move charge from anions to cations, so they compare only between sites with like neighbours, and to about 0.03 electron. In our tests such counts followed large changes of a gradient, but not always those of about 10%. In a few test crystals an s electron was worth about −19 mm/s of shift, and a p electron +1."]}, "run_times": {"this_property": ["r²SCAN single point with electric field gradients (13 atoms, 675 k-points): 18 s on 16 vCPUs (Intel Xeon).", "r²SCAN single point with electric field gradients (13 atoms, 324 k-points): 47 s on 4 vCPUs (Intel Xeon).", "r²SCAN single point (13 atoms, 324 k-points): 72 s on 4 vCPUs (Intel Xeon).", "Together these used 13 vCPU-minutes."]}}